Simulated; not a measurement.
{"formula": "SiC", "space_group": "R3m", "property": "elastic stiffness", "method": {"name": "r²SCAN, from the stresses under strains of about 1% with the atoms relaxed, at 0 K", "program": "our DFT code", "known_error": "In our tests of r²SCAN on semiconductors and insulators without moments, the bulk modulus was typically 6% from the measured one (167 crystals), and the shear modulus 4%, mostly too high (57)."}, "notes": ["The constants are the independent ones, in Voigt's notation, with x along a and y in the plane of a and b.", "The first three moduli are a polycrystal's, as Hill's means of Reuss's and Voigt's bounds, and they give the sound speeds and the Debye temperature. The hydrostatic bulk modulus is a single crystal's, in the limit of zero pressure. The minimum conductivity is Cahill's estimate of what vibrations alone would carry in the same solid fully disordered, at high temperature, and isn't the crystal's.", "An elastically stable crystal can still have unstable vibrations.", "The remaining notes are on the crystal's structure and ground state.", "The gap in r²SCAN is typically 20 to 30% too narrow, by our tests."], "caution": "The crystal's structure or ground state is in some doubt; see the notes after the results.", "values": {"bulk_modulus_GPa": 228, "shear_modulus_GPa": 203, "young_modulus_GPa": 469, "poisson_ratio": 0.16, "elastically_stable": true, "elastic_constants_GPa": {"C11": 523, "C12": 110, "C13": 51.9, "C33": 575, "C44": 175, "C14": 7.9}, "density_g_per_cm3": 3.22, "hydrostatic_bulk_modulus_GPa": 228, "bulk_modulus_bounds_GPa": [228, 228], "shear_modulus_bounds_GPa": [200, 205], "universal_anisotropy_index": 0.12, "bulk_over_shear_modulus": 1.12, "young_moduli_along_x_y_z_GPa": [496, 496, 567], "linear_compressibilities_along_x_y_z_per_TPa": [1.46, 1.46, 1.48], "longitudinal_sound_speed_km_per_s": 12.4, "transverse_sound_speed_km_per_s": 7.93, "mean_sound_speed_km_per_s": 8.72, "debye_temperature_K": 1192, "minimum_lattice_thermal_conductivity_W_per_m_K": 3.3}, "measured": ["Measured on SiC (3C, F-43m): Debye temperature 1200 K.", "Measured on SiC (3C, F-43m): Debye temperature 1200 K (300 K).", "Measured on SiC (phase not stated): Debye temperature 1200 K (298 K).", "Measured on SiC (phase not stated): Poisson's ratio 0.19 (298 K).", "Measured on SiC (alpha, P63mc): Poisson's ratio 0.14 (ceramic, 298 K, hot-pressed).", "Measured on SiC (phase not stated): Poisson's ratio 0.19 (bulk value).", "Measured on SiC (hexagonal, P63mc): Young's modulus 448 GPa.", "Measured on SiC (α (4H reflection used), P63mc): Young's modulus 399.9 GPa (ceramic, hot isostatically pressed, ground lengthwise, mechanical bending).", "Measured on SiC (phase not stated): Young's modulus 440 GPa (ceramic, fully dense).", "Measured on SiC (cubic, F-43m): bulk modulus 210 GPa (293 K, polycrystal average from single-crystal data).", "Measured on SiC (β (3C), F-43m): bulk modulus 225 GPa (298 K, from elastic constants).", "Measured on SiC (phase not stated): bulk modulus 226.5 GPa (ceramic, hot-pressed with AlN sintering aid, ultrasonic).", "Measured on SiC (α, P63mc): density 3190 kg/m³ (ceramic).", "Measured on SiC (6H, P63mc): density 3.21 g/cm³.", "Measured on SiC (6H, P63mc): density 3.22 g/cm³ (ceramic, 298 K, hot-pressed SiC-N grade, minor sintering additives, about 0.6 wt% O).", "Measured: longitudinal speed of sound 13270 m/s (21R, 300 K).", "Measured on SiC (α, P63mc): shear modulus 191 GPa (ceramic, extrapolated to zero porosity).", "Measured on SiC (phase not stated): shear modulus 181 GPa (ceramic, 99.99% purity).", "Measured on SiC (phase not stated): shear modulus 168 GPa (298 K).", "Measured on SiC (phase not stated): transverse speed of sound 7.5 km/s (ceramic, 298 K, hot-pressed).", "Measured on SiC (phase not stated): transverse speed of sound 7700 m/s (ceramic, hot-pressed).", "Measured on SiC (phase not stated): transverse speed of sound 7.2 km/s (ceramic, armour-grade tile, density 3.155 g/cm3, ultrasonic)."], "structure": {"cell": {"a": 3.079, "c": 52.864}, "sites": [["Si", "3a", 0, 0, 0], ["Si", "3a", 0, 0, 0.0953], ["Si", "3a", 0, 0, 0.2381], ["Si", "3a", 0, 0, 0.381], ["Si", "3a", 0, 0, 0.5238], ["Si", "3a", 0, 0, 0.6191], ["Si", "3a", 0, 0, 0.8095], ["C", "3a", 0, 0, 0.0357], ["C", "3a", 0, 0, 0.131], ["C", "3a", 0, 0, 0.2739], ["C", "3a", 0, 0, 0.4168], ["C", "3a", 0, 0, 0.5595], ["C", "3a", 0, 0, 0.6548], ["C", "3a", 0, 0, 0.8453]], "relaxed_in": "r²SCAN", "starting_structure": "a calculated one from the Materials Project"}, "ground_state": {"method": "r²SCAN", "program": "our DFT code", "energy_above_hull_meV_per_atom": 0, "magnetic_order": "none"}, "notes_on_the_results": {"notes": ["The remaining notes are on the crystal's structure and ground state.", "Another structure of this formula is level with the crystal within the error of its estimate. The estimate rests on a stored DFT result in VASP's r²SCAN, shifted by a fit to the scale of our DFT code's r²SCAN. Only the shift depends on a structure that a learned potential relaxed."]}, "run_times": {"this_property": ["Our DFT code, r²SCAN relaxation in a fixed cell for the elastic constants, 4 runs (14 atoms, 169 k-points): from 9 s (3 steps) to 10 s (4 steps) on 16 vCPUs (AMD EPYC), summing to 39 s."]}}